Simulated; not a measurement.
{"formula": "Tc3Se4I", "space_group": "P2_1/c", "property": "spin–orbit splittings at the band edges", "method": {"name": "r²SCAN with spin–orbit coupling", "program": "dft", "known_error": "In our tests on 11 semiconductors with no atom heavier than tellurium, r²SCAN's split-off energies were typically 5% under the measured ones (in Carrier and Wei, arXiv:cond-mat/0403409), while its gaps are usually too narrow, and its spin splittings have had only one test against measurement (Sakano et al., arXiv:1205.3005)."}, "notes": ["The bands, and so the gap, were made self-consistent with spin–orbit coupling, with no atom moved.", "The crystal has an inversion, which with time reversal keeps every level twofold, so no band's spins are split.", "The remaining notes are on the crystal's structure and ground state.", "With spin–orbit coupling a gap in r²SCAN+rVV10 is usually too narrow, so it needn't be nearer the real one than the gap without."], "caution": "Some of these results are doubtful; see the notes after them.", "values": {"r²SCAN_gap_without_the_coupling_eV": 1.03, "r²SCAN_gap_with_the_coupling_eV": 0.87, "valence_top_at": "Γ", "conduction_bottom_at": "Γ", "valence_spin_splitting_meV": 0, "valence_spin_splitting_coefficient_α_eV_Å": 0, "conduction_spin_splitting_meV": 0, "conduction_spin_splitting_coefficient_α_eV_Å": 0}, "structure": {"cell": {"a": 6.585, "b": 12.039, "c": 11.313, "beta": 115.6}, "sites": [["Tc", "4e", 0.0355, 0.1422, 0.4492], ["Tc", "4e", 0.0412, 0.0564, 0.6606], ["Tc", "4e", 0.3027, 0.5227, 0.0614], ["Se", "4e", 0.2215, 0.7102, 0.9584], ["Se", "4e", 0.2679, 0.0662, 0.3412], ["Se", "4e", 0.2996, 0.6029, 0.2634], ["Se", "4e", 0.3679, 0.1637, 0.6675], ["I", "4e", 0.112, 0.1335, 0.9084]], "relaxed_in": "r²SCAN+rVV10", "starting_structure": "a calculated one from the Materials Project"}, "ground_state": {"method": "r²SCAN+rVV10", "program": "dft", "energy_above_hull_meV_per_atom": 0, "magnetic_order": "none"}, "notes_on_the_results": {"notes": ["Without the coupling, the valence edge at Γ has three levels within 93 meV. With it, the second pair of levels there lies 51 meV lower than the first, and the third 458 meV lower. The closest fit to one threefold level has a split-off energy of 426 meV. That doesn't count as a value, since without the coupling another level lies only 240 meV beyond them, and may be among those pairs.", "Without the coupling, the conduction edge isn't a threefold level that lies clear of the other bands, so it gets no split-off energy.", "The remaining notes are on the crystal's structure and ground state.", "The ground state's band edges weren't searched for again with spin–orbit coupling, so its gap with that may be too wide.", "At its size, the gap in r²SCAN+rVV10 is typically 20 to 40% too narrow, by our tests, and can be under half the real one."]}, "run_times": {"this_property": ["r²SCAN single point (32 atoms, 12 k-points): 40 s on 4 vCPUs (Intel Xeon).", "r²SCAN single point (32 atoms, 63 k-points): 25 s on 16 vCPUs (AMD EPYC).", "r²SCAN single point with band energies, 2 runs (32 atoms, 12 k-points): 15 s (bands at 11 k-points) and 35 s (bands at 48 k-points) on 16 vCPUs (AMD EPYC).", "r²SCAN+SOC single point with band energies (32 atoms, 12 k-points, with a search for the band edges over many further k-points): 75 s on 16 vCPUs (AMD EPYC).", "Together these used 43 vCPU-minutes."]}}